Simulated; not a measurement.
{"formula": "LiGdRhSb", "space_group": "F-43m", "property": "magnetic ground state among collinear orders", "method": {"name": "r²SCAN", "program": "dft", "known_error": "On compounds whose moments are Gd's in our tests, it told rightly whether a magnet has a net moment or is an antiferromagnet in 74 of 88, and gave a net moment to 14 of the 68 antiferromagnets. Its competing phases and elements may have used any of our builds. Put on one zero, their energies agreed within 0.13 meV per atom in nine of ten, but about one magnetic run in fifty ended in another state."}, "notes": ["The moments are spins alone, and a site's is that within a sphere whose radius is about 0.4 of its atom's shortest bond.", "The values with spin–orbit coupling rest on a further run, with no atom moved and the spins started along c. All the others leave it out."], "caution": "Some of these results are doubtful; see the notes after them.", "values": {"magnetic_order": "antiferromagnetic", "kind_of_order_is_decided_in_this_method": true, "net_moment_μB_per_formula_unit": 0.0, "site_moments_μB": {"Gd": [7.07, -7.07], "Rh": [0.05, -0.05]}, "with_spin_orbit": {"sizes_of_spin_moments_μB": {"Gd": 7.05}}, "without_it_on_the_same_k_points": {"sizes_of_spin_moments_μB": {"Gd": 7.07}}, "list_of_orders": [{"order": "the ground state's order (spins opposed in half of the Gd–Gd pairs at 4.71 Å and all at 6.66 Å)", "energy_meV_per_magnetic_atom": -2.8}, {"order": "spins opposed in 2/3 of the Gd–Gd pairs at 4.71 Å and 1/3 at 6.66 Å", "energy_meV_per_magnetic_atom": -2.1}, {"order": "spins opposed in 2/3 of the Gd–Gd pairs at 4.71 Å and none at 6.66 Å", "energy_meV_per_magnetic_atom": -1.0}, {"order": "parallel spins", "energy_meV_per_magnetic_atom": 0}]}, "structure": {"cell": {"a": 6.657}, "sites": [["Li", "4a", 0, 0, 0], ["Gd", "4c", 0.25, 0.25, 0.25], ["Rh", "4b", 0.5, 0.5, 0.5], ["Sb", "4d", 0.75, 0.75, 0.75]], "relaxed_in": "r²SCAN", "starting_structure": "a calculated one from the Alexandria database"}, "ground_state": {"method": "r²SCAN", "program": "dft", "energy_above_hull_meV_per_atom": 46}, "notes_on_the_results": {"notes": ["By their coarse meshes of k-points, the list's energies can be several meV off.", "Spins are opposed in half of the Gd–Gd pairs at 4.71 Å and in all at 6.66 Å. The spins form alternating (111) layers, 3.8 Å apart.", "This is the lowest state found from four collinear starts. The list's distances and energies, per Gd, are from rougher runs with fewer k-points, on the structure relaxed from parallel spins. With the full k-points, and relaxed only where that promised a gain, this state lies 2.9 meV per Gd below parallel spins. Relaxing this order promised next to no gain, so its structure is the one to which the parallel start relaxed.", "Without spin–orbit coupling, a narrow gap in r²SCAN of a compound of Sb, Te, Hg or Tl can be too wide as well as too narrow."]}}